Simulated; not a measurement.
{"material": "amorphous SiO₂/largely crystalline HfO₂ with an oxide layer of 75% V and 25% Ta", "family": "dipole layers between amorphous silica and largely crystalline hafnia", "design": {"dopant": "Ta", "codopant": "V", "share": 75}, "added_cations_1e14_per_cm2": {"Ta": 1.81, "V": 5.44}, "method": "Learned potentials made this structure. NEP89 quenched the two films, and PET-MAD relaxed them, and then, with every mass set to 25 u, melted the middle of the stack at 5000 K, held it at 3200 K for 4.5 ps, cooled it to 1400 K in 9 ps and then to 100 K, and relaxed it. r²SCAN at 500 eV (PAW, Γ point, dipole correction) then relaxed it for up to 12 steps, towards 0.12 eV/Å. Atoms tagged 0 stayed where the potentials put them, and those tagged 2 moved as one body. The undoped stacks' and crystalline oxides' values were calculated beforehand in the DFT code, with the same PAW files. A threshold shift is the vacuum step of a blank, which is the same stack with a layer of HfO₂, less this stack's.", "check_against_measurements": "This method missed its check: for six elements, differences between mean shifts were 0.32 V off, where 0.25 was allowed and predicting no change gives 0.44. That supports a large change's direction, and not its size. The other quantities are unchecked. No measured shift was compared for V.", "limits": "There is no silicon channel, gate metal or fixed charge, and the layer was put at the interface by hand. The potentials have no explicit long-range electrostatics. PET-MAD's energies favour large dipoles more than r²SCAN's do, so it probably exaggerates differences between layers. The slab's free faces can set its gap. The melt's height is fixed by an assumed volume for each oxide, which the added thickness mostly repeats.", "note": "This is one small glass. Its step scatters from glass to glass by 0.6 to 1.2 V, depending on the layer, so only the mean of many is a prediction. A state's shares are as the DFT code divides it among the atoms, and another division would give other shares.", "zero_of_the_shifts": "The blank only adds HfO₂ to HfO₂, which should shift nothing, yet its vacuum step lies 0.26 ± 0.05 V from that of the stack with no layer, for an unknown cause. So the zero of these shifts is unsure by about that much, and those from the blank were mostly more negative than the measured ones.", "threshold_shift_of_all_cells_V": {"mean": -0.383, "standard_error": 0.068, "cells": 124, "mean_from_the_stack_with_no_layer": -0.123}, "r2SCAN": {"vacuum_step_hafnia_less_silica_eV": 1.94, "slab_gap_eV": 1.785, "highest_filled_state_shares": {"O": 0.95, "Si": 0.0, "Hf": 0.05, "V": 0.01, "Ta": 0.0}, "lowest_empty_state_shares": {"O": 0.25, "Si": 0.0, "Hf": 0.02, "V": 0.72, "Ta": 0.0}, "threshold_shift_V": -3.46, "largest_force_left_eV_per_angstrom": 0.115, "dopants": {"Ta": {"effective_coordination_number": 5.55, "oxygen_bond_angstrom": 1.973, "share_of_its_oxygens_on_Si": 0.0, "share_of_its_oxygens_on_Hf": 0.82}, "V": {"effective_coordination_number": 4.03, "oxygen_bond_angstrom": 1.738, "share_of_its_oxygens_on_Si": 0.08, "share_of_its_oxygens_on_Hf": 0.67}}, "Si_O_Si_bridges": 46, "oxygens_on_one_Si": 3, "O_O_bonds": 0}, "structure_from_the_learned_potentials": {"cell_angstrom": [10.5, 10.5, 30.0], "elements": "O Si O Si O O O Si O O Si Si O O Si Si O Si O Si O O O O O O Si O O Si Si O Si O O O O O O O O O Si O Si Si Si Si O O O O O O O O Si Si O O O O Si Si O O Si O O O O Si O O Hf O Hf O O O O O O O Hf Hf O Hf O O O O O O O O O O O Hf O Hf O O O Hf Hf O Hf O Hf O O O O Hf O O O O O Hf Hf Hf O Hf O Hf O O O O O Hf Hf O Hf Hf Hf O Hf O Hf O O O O O O V V O O O O O O O O V O Ta O V O O O V Ta O O V", "tags": "1001101011100111000101100011100111001000000110010111100010001011001111101211211111111112221221112222222121112221222121212221111122212112222111221111111111111111111111111111", "positions_angstrom": [[6.087, 0.876, 11.96], [8.084, 5.656, 6.596], [2.458, 1.23, 7.793], [0.636, 1.616, 12.121], [4.114, 6.182, 9.912], [4.621, 7.228, 5.501], [2.534, 3.052, 9.826], [8.967, 0.831, 7.181], [3.919, 7.324, 12.2], [5.804, 8.148, 10.454], [3.0, 3.323, 11.367], [7.81, 8.662, 6.798], [7.625, 8.585, 8.431], [8.264, 6.619, 10.51], [3.111, 6.342, 11.213], [6.154, 8.788, 9.092], [8.011, 5.58, 8.225], [2.859, 3.557, 5.763], [8.404, 7.239, 6.269], [7.928, 6.36, 12.076], [5.014, 1.647, 7.239], [8.397, 7.724, 12.757], [9.87, 2.619, 11.968], [6.356, 9.006, 6.166], [0.539, 3.223, 7.961], [4.599, 8.04, 7.965], [5.962, 2.315, 11.273], [9.299, 4.282, 10.102], [6.319, 6.342, 12.284], [5.016, 5.669, 5.915], [3.93, 6.607, 8.391], [8.268, 10.258, 12.898], [1.221, 7.388, 9.226], [2.762, 4.883, 11.755], [9.648, 1.973, 6.232], [4.716, 5.544, 7.493], [0.747, 0.699, 10.738], [10.43, 6.488, 8.949], [6.643, 5.344, 5.831], [5.637, 10.237, 8.754], [2.336, 6.854, 8.149], [2.965, 3.714, 7.375], [6.07, 1.26, 8.386], [7.287, 3.176, 11.566], [5.475, 7.704, 12.045], [10.417, 3.417, 6.442], [4.815, 8.59, 6.435], [9.227, 9.069, 12.35], [9.85, 0.458, 8.475], [9.495, 9.331, 10.751], [6.182, 9.17, 16.859], [2.034, 2.418, 12.259], [1.771, 7.095, 10.718], [3.967, 4.629, 5.168], [7.546, 1.38, 7.739], [0.984, 8.976, 9.04], [6.644, 10.404, 13.154], [3.644, 0.997, 6.65], [3.87, 9.921, 6.22], [9.304, 4.615, 6.212], [4.562, 3.024, 11.648], [1.226, 3.705, 5.46], [9.065, 5.736, 9.436], [8.807, 3.726, 11.563], [8.76, 9.914, 6.393], [3.258, 1.998, 5.404], [0.017, 10.138, 9.741], [5.938, 8.968, 12.854], [5.909, 2.175, 9.657], [8.703, 5.029, 12.549], [0.421, 0.824, 13.485], [2.073, 2.758, 8.327], [8.999, 6.616, 15.289], [3.277, 9.129, 23.01], [8.594, 3.949, 19.469], [8.446, 7.729, 21.18], [1.524, 8.015, 23.295], [1.508, 0.035, 20.987], [8.558, 7.775, 17.69], [4.33, 8.949, 15.01], [1.553, 7.798, 21.165], [8.932, 4.382, 17.226], [4.907, 0.148, 20.353], [5.046, 2.523, 21.156], [3.142, 1.216, 20.6], [5.229, 9.225, 18.795], [0.053, 8.66, 13.196], [10.275, 0.102, 24.398], [8.524, 4.2, 24.824], [5.023, 4.199, 24.832], [6.44, 6.046, 16.131], [8.526, 1.394, 24.773], [1.527, 9.454, 24.822], [6.659, 2.856, 19.289], [9.847, 9.18, 15.691], [1.583, 5.298, 21.035], [10.274, 9.13, 23.009], [8.524, 9.452, 24.824], [5.024, 6.642, 24.774], [3.276, 5.349, 24.4], [10.272, 1.352, 22.813], [3.277, 0.099, 24.401], [1.522, 6.644, 24.767], [2.708, 5.712, 18.874], [1.521, 1.395, 24.77], [10.272, 1.199, 20.611], [10.326, 6.486, 20.8], [10.191, 10.412, 18.998], [6.775, 0.1, 24.4], [3.277, 3.88, 23.009], [8.523, 2.764, 23.298], [10.278, 7.991, 19.536], [6.771, 3.881, 23.011], [3.276, 1.353, 22.818], [5.025, 9.451, 24.827], [0.15, 0.568, 15.411], [6.769, 6.603, 22.818], [4.877, 7.1, 18.114], [6.772, 9.131, 23.008], [8.538, 0.01, 20.988], [10.274, 6.602, 22.814], [8.523, 8.015, 23.298], [6.773, 5.349, 24.402], [1.437, 9.179, 19.339], [1.132, 4.4, 17.346], [8.583, 9.143, 19.421], [1.304, 1.995, 16.398], [1.938, 6.275, 17.036], [1.528, 4.202, 24.824], [3.276, 6.603, 22.816], [5.028, 1.394, 24.776], [6.287, 0.373, 14.617], [8.526, 6.641, 24.768], [1.455, 4.028, 19.481], [3.238, 6.729, 20.62], [10.276, 3.878, 23.009], [5.025, 8.013, 23.299], [1.526, 2.764, 23.297], [10.276, 5.35, 24.397], [10.262, 2.716, 19.184], [6.797, 1.151, 20.618], [8.504, 2.536, 21.066], [5.024, 2.763, 23.301], [6.773, 1.355, 22.816], [7.346, 5.621, 18.834], [2.343, 0.686, 18.72], [3.635, 5.896, 16.046], [5.129, 7.421, 21.244], [5.18, 5.108, 20.443], [4.983, 5.837, 17.078], [2.703, 0.816, 16.855], [1.629, 8.025, 17.712], [10.22, 5.205, 19.305], [9.372, 1.924, 16.091], [3.419, 3.009, 19.372], [10.494, 4.045, 14.97], [1.852, 10.121, 16.019], [8.348, 5.243, 21.05], [7.003, 10.489, 18.983], [10.353, 3.39, 16.392], [5.039, 4.303, 17.888], [8.124, 6.174, 17.008], [3.404, 8.531, 19.658], [10.18, 7.805, 14.779], [6.779, 8.03, 19.503], [4.053, 10.103, 17.445], [3.964, 1.311, 15.865], [5.125, 10.033, 15.846], [6.856, 6.552, 20.67], [1.509, 2.577, 21.09], [1.078, 7.062, 15.243], [5.072, 3.637, 19.596]]}, "structure_after_r2SCAN": {"cell_angstrom": [10.5, 10.5, 30.0], "elements": "O Si O Si O O O Si O O Si Si O O Si Si O Si O Si O O O O O O Si O O Si Si O Si O O O O O O O O O Si O Si Si Si Si O O O O O O O O Si Si O O O O Si Si O O Si O O O O Si O O Hf O Hf O O O O O O O Hf Hf O Hf O O O O O O O O O O O Hf O Hf O O O Hf Hf O Hf O Hf O O O O Hf O O O O O Hf Hf Hf O Hf O Hf O O O O O Hf Hf O Hf Hf Hf O Hf O Hf O O O O O O V V O O O O O O O O V O Ta O V O O O V Ta O O V", "tags": "1001101011100111000101100011100111001000000110010111100010001011001111101211211111111112221221112222222121112221222121212221111122212112222111221111111111111111111111111111", "positions_angstrom": [[6.174, 0.854, 11.787], [8.084, 5.656, 6.596], [2.458, 1.23, 7.793], [0.656, 1.651, 12.16], [4.154, 6.227, 9.913], [4.621, 7.228, 5.501], [2.561, 3.085, 9.805], [8.967, 0.831, 7.181], [3.972, 7.388, 12.211], [5.84, 8.202, 10.51], [3.036, 3.36, 11.353], [7.81, 8.662, 6.798], [7.625, 8.585, 8.431], [8.239, 6.607, 10.513], [3.168, 6.395, 11.233], [6.189, 8.815, 9.147], [8.011, 5.58, 8.225], [2.859, 3.557, 5.763], [8.404, 7.239, 6.269], [7.973, 6.398, 12.109], [5.014, 1.647, 7.239], [8.477, 7.76, 12.73], [9.87, 2.625, 11.97], [6.356, 9.006, 6.166], [0.539, 3.223, 7.961], [4.599, 8.04, 7.965], [6.0, 2.34, 11.225], [9.318, 4.29, 10.105], [6.368, 6.405, 12.348], [5.016, 5.669, 5.915], [3.93, 6.607, 8.391], [8.372, 10.31, 12.774], [1.224, 7.39, 9.239], [2.841, 4.921, 11.745], [9.648, 1.973, 6.232], [4.716, 5.544, 7.493], [0.72, 0.696, 10.777], [10.43, 6.488, 8.949], [6.643, 5.344, 5.831], [5.637, 10.237, 8.754], [2.336, 6.854, 8.149], [2.965, 3.714, 7.375], [6.07, 1.26, 8.386], [7.294, 3.231, 11.546], [5.536, 7.776, 12.126], [10.417, 3.417, 6.442], [4.815, 8.59, 6.435], [9.309, 9.078, 12.316], [9.85, 0.458, 8.475], [9.488, 9.283, 10.68], [6.683, 9.689, 16.826], [2.049, 2.469, 12.212], [1.812, 7.11, 10.715], [3.967, 4.629, 5.168], [7.546, 1.38, 7.739], [0.984, 8.976, 9.04], [6.77, 10.502, 13.066], [3.644, 0.997, 6.65], [3.87, 9.921, 6.22], [9.304, 4.615, 6.212], [4.588, 3.012, 11.61], [1.226, 3.705, 5.46], [9.06, 5.741, 9.451], [8.824, 3.749, 11.581], [8.76, 9.914, 6.393], [3.258, 1.998, 5.404], [0.019, 10.137, 9.752], [6.019, 9.056, 12.896], [5.933, 2.241, 9.603], [8.742, 5.055, 12.554], [0.545, 0.965, 13.582], [2.073, 2.758, 8.327], [9.64, 7.034, 15.298], [3.824, 9.68, 22.985], [9.145, 4.474, 19.467], [8.977, 8.288, 21.159], [2.072, 8.566, 23.271], [2.057, 0.574, 20.934], [9.115, 8.313, 17.633], [4.67, 9.336, 15.161], [2.099, 8.338, 21.127], [9.475, 4.876, 17.228], [5.433, 0.681, 20.351], [5.602, 3.077, 21.123], [3.692, 1.775, 20.592], [5.766, 9.754, 18.803], [0.215, 8.775, 13.04], [10.823, 0.653, 24.374], [9.072, 4.75, 24.8], [5.57, 4.75, 24.807], [7.045, 6.578, 16.07], [9.074, 1.944, 24.748], [2.075, 10.004, 24.797], [7.22, 3.388, 19.273], [10.399, 9.59, 15.636], [2.134, 5.844, 21.006], [10.822, 9.68, 22.984], [9.071, 10.002, 24.799], [5.572, 7.193, 24.75], [3.824, 5.9, 24.376], [10.82, 1.903, 22.789], [3.824, 0.649, 24.376], [2.069, 7.194, 24.742], [3.283, 6.225, 18.841], [2.068, 1.946, 24.746], [10.834, 1.737, 20.578], [10.866, 7.022, 20.783], [10.734, 10.951, 18.928], [7.323, 0.651, 24.376], [3.825, 4.43, 22.985], [9.071, 3.315, 23.274], [10.801, 8.547, 19.548], [7.318, 4.431, 22.986], [3.824, 1.903, 22.794], [5.573, 10.001, 24.803], [0.588, 1.002, 15.57], [7.317, 7.154, 22.794], [5.413, 7.639, 18.008], [7.32, 9.682, 22.984], [9.1, 0.563, 20.947], [10.822, 7.152, 22.789], [9.071, 8.566, 23.273], [7.321, 5.899, 24.378], [1.969, 9.688, 19.304], [1.661, 4.94, 17.297], [9.116, 9.699, 19.407], [1.826, 2.534, 16.373], [2.536, 6.774, 16.998], [2.075, 4.752, 24.799], [3.824, 7.154, 22.792], [5.576, 1.944, 24.752], [6.52, 0.709, 14.444], [9.074, 7.191, 24.743], [2.01, 4.575, 19.452], [3.783, 7.257, 20.602], [10.824, 4.428, 22.984], [5.572, 8.563, 23.275], [2.074, 3.314, 23.272], [10.823, 5.9, 24.373], [10.814, 3.251, 19.151], [7.332, 1.704, 20.602], [9.062, 3.08, 21.044], [5.572, 3.313, 23.276], [7.321, 1.905, 22.792], [7.894, 6.16, 18.816], [2.867, 1.286, 18.695], [4.225, 6.347, 15.968], [5.673, 7.991, 21.207], [5.743, 5.672, 20.404], [5.568, 6.358, 16.998], [3.195, 1.37, 16.862], [2.112, 8.488, 17.689], [10.766, 5.744, 19.287], [9.861, 2.394, 16.208], [3.978, 3.556, 19.347], [10.952, 4.479, 14.938], [2.331, 10.621, 16.107], [8.896, 5.796, 21.031], [7.522, 11.026, 18.974], [10.866, 3.886, 16.4], [5.636, 4.844, 17.865], [8.668, 6.68, 17.056], [3.935, 9.041, 19.611], [10.772, 8.184, 14.775], [7.333, 8.547, 19.453], [4.578, 10.67, 17.492], [4.452, 1.801, 15.831], [5.528, 10.475, 15.873], [7.398, 7.104, 20.667], [2.055, 3.128, 21.058], [1.748, 7.521, 15.137], [5.629, 4.191, 19.557]]}, "run_times": ["melt and quench of 2 cells with the learned potential PET-MAD, 64 runs (172 atoms): 4,335 to 5,712 s each on 4 vCPUs (AMD EPYC).", "r²SCAN relaxation, 128 runs (172 atoms): 114 to 1,247 s each on 16 vCPUs (AMD EPYC, Intel Xeon).", "HSE06 single point, 4 runs (172 atoms): 740 to 2,369 s each on 16 vCPUs (AMD EPYC, Intel Xeon)."]}